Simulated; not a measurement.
{"material": "amorphous Sb₄₃Ge₂₂Te₃₅", "nominal_atomic_percent": {"Ge": 22.0, "Sb": 43.0, "Te": 35.0}, "how_its_cells_were_made": "A learned potential (a NEP) cooled 6 melts of about 100 atoms (starting temperature 1200 K) at 0.7 to 2.1 K/ps, under 0.3 GPa, and another, PET-MAD, annealed them. VASP, in r²SCAN+rVV10 without spin, then relaxed each glass's atoms and volume at 0 K. The melts were cooled under a load, which was chosen to bring six trial glasses near their measured densities. So fast a quench leaves more disorder than a real glass has, and the composition may really crystallise or unmix.", "cell": "Number 2 of 6. One cell's values scatter about the glass's.", "atoms_in_the_cell": {"Ge": 22, "Sb": 44, "Te": 36}, "structure": {"method": "A learned potential's quench, last relaxed in r²SCAN+rVV10 by our DFT code.", "cubic_cell_side_angstrom": 14.896, "positions_angstrom": {"Ge": [[11.73, 14.51, 14.1], [13.57, 5.7, 7.41], [1.24, 0.88, 3.42], [6.53, 4.83, 7.03], [13.88, 1.27, 2.4], [2.15, 12.6, 8.46], [0.71, 6.92, 10.8], [4.31, 10.4, 4.21], [7.5, 5.69, 4.93], [4.97, 6.31, 8.24], [1.38, 13.29, 3.79], [2.88, 0.86, 11.15], [12.64, 0.77, 10.46], [2.9, 7.9, 1.36], [9.8, 7.79, 1.01], [6.02, 10.19, 7.92], [9.7, 6.7, 5.62], [3.85, 3.61, 13.68], [14.31, 12.45, 5.07], [4.58, 4.89, 10.21], [12.65, 11.62, 8.84], [0.21, 13.59, 11.84]], "Sb": [[11.5, 7.15, 8.5], [7.89, 1.51, 14.61], [13.98, 14.76, 6.34], [8.6, 1.44, 4.13], [3.53, 1.49, 2.25], [14.79, 5.62, 3.77], [2.09, 12.1, 1.47], [11.07, 13.29, 3.31], [14.59, 11.33, 14.87], [12.82, 8.71, 12.42], [8.8, 12.57, 1.61], [9.23, 12.89, 6.43], [11.43, 4.38, 2.13], [13.46, 3.69, 5.57], [2.41, 3.9, 1.08], [3.4, 10.39, 7.28], [13.17, 13.76, 1.37], [9.12, 13.89, 13.91], [8.93, 8.64, 9.66], [0.63, 0.32, 14.07], [8.47, 4.71, 8.88], [12.2, 1.15, 4.51], [3.21, 14.43, 0.11], [7.39, 12.34, 8.78], [13.86, 9.43, 1.97], [9.61, 2.82, 12.62], [3.89, 9.74, 14.53], [0.76, 9.06, 13.12], [4.94, 13.64, 9.83], [6.2, 8.07, 13.77], [5.91, 8.34, 9.84], [7.65, 9.14, 6.07], [4.33, 5.73, 2.21], [2.45, 4.73, 4.85], [9.77, 2.21, 8.15], [5.37, 1.01, 12.86], [2.53, 6.77, 7.13], [12.4, 2.05, 13.19], [12.39, 10.83, 4.09], [6.27, 1.35, 10.04], [11.02, 5.4, 10.77], [6.68, 3.53, 3.48], [5.24, 2.73, 5.92], [13.67, 3.3, 0.64]], "Te": [[12.55, 12.88, 12.11], [7.55, 9.25, 1.03], [3.66, 2.61, 9.2], [1.57, 11.52, 11.0], [1.42, 2.18, 5.76], [11.83, 14.17, 8.09], [1.43, 2.63, 12.62], [9.51, 7.5, 12.16], [10.53, 4.14, 5.54], [7.42, 11.56, 4.69], [10.83, 7.73, 3.43], [6.96, 14.51, 2.63], [10.75, 10.58, 7.11], [5.21, 11.23, 1.64], [12.4, 3.1, 9.07], [6.96, 4.47, 11.28], [11.57, 9.64, 0.22], [3.23, 5.86, 12.23], [0.9, 4.99, 8.73], [0.77, 6.92, 0.16], [14.18, 7.62, 5.68], [10.21, 5.41, 14.74], [8.78, 11.15, 10.91], [5.73, 7.71, 4.59], [13.67, 8.63, 9.51], [9.27, 0.7, 10.65], [0.35, 0.28, 9.73], [2.77, 8.74, 9.59], [1.97, 9.13, 3.51], [6.18, 5.5, 0.09], [6.91, 0.69, 6.86], [10.2, 1.83, 1.74], [3.61, 13.0, 5.11], [0.05, 11.12, 7.25], [5.49, 13.04, 12.47], [13.41, 5.87, 12.38]]}}, "density": {"method": "The volume that VASP's r²SCAN+rVV10 gave after the learned potential's quench.", "known_error": "It was about 4% under the measured density in 32 chalcogenide glasses and films.", "g_per_cm3": 5.8}, "thermal_conductivity": {"method": "Calculated by the harmonic theory of Allen and Feldman, in r²SCAN+rVV10 without spin, by our plane-wave PAW DFT code. That relaxed the cell's atoms again at its volume, to 0.003 eV/Å, and found its force constants by perturbation theory, at 300 eV and Γ. They were interpolated to 4×4×4 wavevectors. The long-ranged forces of the Born charges are left out in this cell, where the filled and empty levels at that k-point, which may be a defect's, lie within 0.5 eV, and the levels there are smeared by 0.05 eV. A mode's diffusivity sums its couplings to the others by the heat flux, and we gave that sum's delta function a Gaussian's standard deviation of 0.3 meV, which is four spacings of the lower half of the modes. The modes have Bose–Einstein statistics, and the structure is frozen at every temperature. Anharmonicity, the long free paths of sound waves, any electrons' heat and a film's interfaces are left out.", "known_error": "It usually reads low, and it failed its check on changes. For about 35 chalcogenide glasses and films at room temperature, it gave a median of about 0.75 of the measured value, and 0.6 to 1.15 for eight in ten. Most bulk selenides read about 0.7, as did Ge₂Sb₂Te₅, the best-measured film, while one laboratory's films and two Te-rich glasses mostly read high. It followed the changes among bulk Ge–Ga–Se glasses, but among like tellurides it did worse than assuming none. Other temperatures are unchecked, and many such glasses soften or crystallise below 600 K.", "at_300_k_w_per_m_k": 0.162, "along_x_y_and_z_at_300_k_w_per_m_k": [0.181, 0.149, 0.157], "by_temperature_w_per_m_k": {"100 K": 0.152, "150 K": 0.158, "200 K": 0.161, "250 K": 0.162, "300 K": 0.162, "400 K": 0.163, "500 K": 0.163, "600 K": 0.163}}, "notes_on_the_results": {"remarks": ["2 of the 6 melts showed Bragg peaks at first, and ended amorphous only when cooled again, faster."]}, "run_times": ["r²SCAN+rVV10 relaxation, perturbation theory and Allen–Feldman sums in our DFT code (102 atoms): 3,468 s on 16 vCPUs (AMD EPYC)."]}